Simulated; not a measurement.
{"formula": "ScH2Cl", "space_group": "R-3m", "property": "spin–orbit splittings at the band edges", "method": {"name": "r²SCAN with spin–orbit coupling", "program": "dft", "known_error": "In our tests on 11 semiconductors with no atom heavier than tellurium, r²SCAN's split-off energies were typically 5% under the measured ones (in Carrier and Wei, arXiv:cond-mat/0403409), while its gaps are usually too narrow, and its spin splittings have had only one test against measurement (Sakano et al., arXiv:1205.3005)."}, "notes": ["The bands, and so the gap, were made self-consistent with spin–orbit coupling, with no atom moved.", "The crystal has an inversion, which with time reversal keeps every level twofold, so no band's spins are split.", "Coordinates of k are in the reciprocal axes of the conventional cell."], "caution": "The crystal's structure or ground state is in some doubt; see the notes after the results.", "structure": {"cell": {"a": 3.41, "c": 28.402}, "sites": [["Sc", "6c", 0, 0, 0.1141], ["H", "6c", 0, 0, 0.1859], ["H", "6c", 0, 0, 0.4551], ["Cl", "6c", 0, 0, 0.2793]], "relaxed_in": "r²SCAN+rVV10", "starting_structure": "a guess, made by putting other elements into another crystal's structure, and relaxing or resizing it with learned potentials"}, "values": {"r²SCAN_gap_without_the_coupling_eV": 0.3, "r²SCAN_gap_with_the_coupling_eV": 0.3, "valence_top_at": "Γ", "conduction_bottom_at": "near k = (0.1, 0.1, 0.03)", "valence_spin_splitting_meV": 0, "valence_spin_splitting_coefficient_α_eV_Å": 0, "conduction_spin_splitting_meV": 0, "conduction_spin_splitting_coefficient_α_eV_Å": 0}, "ground_state": {"method": "r²SCAN+rVV10", "program": "dft", "energy_above_hull_meV_per_atom": 0, "magnetic_order": "none"}, "notes_on_the_results": {"notes": ["Without the coupling, neither edge is a threefold level that lies clear of the other bands, so no split-off energy is given.", "The remaining notes are on the crystal's structure and ground state.", "In r²SCAN+rVV10, a gap as narrow as this crystal's is often half the real one, or less."]}, "run_times": {"this_property": ["r²SCAN single point, 2 runs (8 atoms): 4 s (98 k-points) and 6 s (432 k-points) on 4 vCPUs (Intel Xeon).", "r²SCAN single point with band energies, 3 runs (8 atoms, 338 k-points): from 5 s (bands at 17 k-points) to 8 s (bands at 145 k-points) on 4 vCPUs (Intel Xeon), summing to 20 s.", "r²SCAN+SOC single point with band energies (8 atoms, 169 k-points, with a search for the band edges over many further k-points): 6 s on 16 vCPUs (Intel Xeon).", "Together these used 3.6 vCPU-minutes."]}}